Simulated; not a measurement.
{"formula": "Li2CaGeSe4", "space_group": "I-42m", "property": "band gap", "method": {"name": "HSE06, without phonons or spin–orbit coupling, but for the values that name the coupling", "program": "dft", "known_error": "In our tests on 150 semiconductors to which it gave 1 to 4 eV, HSE06 missed the measured gap by 0.3 eV on average, and was up to about 1 eV too narrow in ionic ones."}, "notes": ["Coordinates of k are in the reciprocal axes of the conventional cell."], "structure": {"cell": {"a": 6.869, "c": 7.821}, "sites": [["Li", "4d", 0, 0.5, 0.25], ["Ca", "2a", 0, 0, 0], ["Ge", "2b", 0, 0, 0.5], ["Se", "8i", 0.1992, 0.1992, 0.3287]], "relaxed_in": "r²SCAN", "starting_structure": "a calculated one, made by putting other elements into a structure from the Materials Project or the Crystallography Open Database and relaxing it with the learned potential PET-OMat"}, "values": {"band_gap_eV": 2.11, "gap_type": "direct", "valence_top_at": "zone-boundary point k = (0, 0, 1)", "conduction_bottom_at": "zone-boundary point k = (0, 0, 1)", "least_direct_gap_eV": 2.11, "band_gap_with_spin_orbit_eV": 2.1}, "ground_state": {"method": "r²SCAN", "program": "dft", "energy_above_hull_meV_per_atom": 19, "band_gap_eV": 1.57, "magnetic_order": "none"}, "notes_on_the_results": {"notes": ["The gap with spin–orbit coupling is HSE06's, less the 0.01 eV that the coupling takes from the gap in r²SCAN on this structure."]}, "run_times": {"this_property": ["HSE06 single point with band energies (8 atoms, 75 k-points, bands at 1 k-point): 26 s on 16 vCPUs (AMD EPYC).", "r²SCAN+SOC single point with band energies (8 atoms, 75 k-points, with a search for the band edges over many further k-points): 25 s on 16 vCPUs (Intel Xeon).", "Together these used 14 vCPU-minutes.", "Of these, the runs added for a study of the band edges with spin–orbit coupling (methods run: r²SCAN+SOC) used 6.7 vCPU-minutes.", "A calculation may also rest on runs that weren't added for it."]}}